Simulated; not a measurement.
{"formula": "Ni(ClO4)2", "space_group": "R-3", "property": "lattice thermal conductivity", "of": {"temperature_K": 600}, "method": {"name": "the phonons' Boltzmann equation with three-phonon, four-phonon and isotope scattering but none by spins, and wave-like tunnelling between branches, on forces from r²SCAN+rVV10", "program": "The DFT code, phono3py 4.13 and FourPhonon 1.3, with our own scripts for the force constants", "known_error": "In our tests near 300 K, some in PBEsol, crystals that were too anharmonic for this method or had imaginary modes came out at 0.3 to 4 times the measured value."}, "notes": ["The crystal is taken as perfectly ordered, and any mixing of its elements on one kind of site, as in a solid solution, would usually lower the conductivity, and greatly if their masses differ widely.", "The forces are those of the ferromagnetic state that was calculated, at 0 K. Heat that the spins carry is left out, and so is their scattering of phonons. That scattering would lower the lattice's part, above all where the spins are disordered. In our test at 300 K, MnF₂, MnO and MnTe, and NiO and Fe₂O₃ with a U, came out at 0.7 to 1.4 times their measured conductivities, but Cr₂O₃ at 3.4 times.", "An element's sites are numbered in the order in which the structure lists them.", "Wavevectors q are in the reciprocal axes of the conventional cell.", "The remaining notes are on the crystal's structure and ground state.", "Without a U, the gap in r²SCAN+rVV10 of a compound with moments on an open d shell can be several times too narrow.", "r²SCAN+rVV10 can choose the wrong magnetic order, or give one to a crystal that really has none."], "caution": "Some of these results are doubtful; see the notes after them.", "values": {"conductivity_W_per_m_K": null}, "structure": {"cell": {"a": 4.725, "c": 20.99}, "sites": [["Ni", "3a", 0, 0, 0], ["Cl", "6c", 0, 0, 0.2512], ["O", "6c", 0, 0, 0.1842], ["O", "18f", 0.0132, 0.2968, 0.7243]], "relaxed_in": "r²SCAN+rVV10", "starting_structure": "a calculated one from the Materials Project"}, "ground_state": {"method": "r²SCAN+rVV10", "program": "dft", "energy_above_hull_meV_per_atom": 164, "magnetic_order": "ferromagnetic", "kind_of_order_is_decided_in_this_method": false}, "notes_on_the_results": {"notes": ["The conductivity isn't settled, since the calculation gives its phonons a mean width of 10.0% of their frequencies, which is too wide for the method, whose limit is 8%. That width may be the method's error, since the crystal has stiff bonds, with phonons up to 1305 cm⁻¹, and where such bonds swing, as in a molecular ion, this method can overstate four-phonon scattering. Without four-phonon scattering, whose calculated rates are unsure once they are so high, the mean width would be 3.8%. The fitted force constants give no imaginary phonon.", "Much of the heat would pass by tunnelling between modes, which this method overestimates in a crystal of weakly bound layers, chains or molecules. The solution itself came to 1.23 W/(m K), as a mean over directions. That and the figures below may be far off, and count as no values. In our tests, crystals that were too anharmonic mostly came out at 0.4 to 0.9 times their measured conductivities, but CuI at 4 times. The force constants were fitted to the forces in 128 randomly displaced supercells, with Born charges found by perturbation theory with PBEsol+U, on the crystal as relaxed in that, with a U of 6.2 eV on Ni.", "By direction, the solution came to 1.44 W/(m K) in the plane of a and b, and 0.82 along c. The lowest isn't settled, since much of it is tunnelling between modes, which this method overestimates across weakly bound layers or chains.", "The heat capacity is 2.88 MJ/(m³ K). In displacements as large as classical thermal motion's, the cubic forces are 19% of the harmonic ones. The strongest bonds set that figure, which says little of a loosely held atom. Over all the modes, most of which carry little heat, the phonons' widths are on average 10.0% of their frequencies, and would be 3.8% without four-phonon scattering. Four-phonon collisions make 41% of the scattering of those that carry the heat.", "Half of the heat is carried by phonons below 55 cm⁻¹, and nine tenths below 251, in a spectrum that reaches 1305 and whose widest gap runs from 639 to 926. Half is carried by free paths of over 4.5 nm, in modes that hold 0.96% of the heat capacity. Half is carried by phonons that are faster than 2.8 km/s, and half by those that live longer than 1.4 ps. These medians follow whichever modes still carry the heat, so more scattering can raise them.", "By frequency, in steps of 200 cm⁻¹ from zero, the shares of the heat are 87, 6, 1, 0, 0 and 5%. By branch, counted from the lowest at each wavevector, the first 6 carry 19, 29, 31, 2, 1 and 1%, and the other 27 together 17%.", "These are the 8 modes with the largest shares of the heat on this mesh of 729 wavevectors, each with its number of equivalent wavevectors, its frequency, speed and lifetime, and their joint share: branch 3 at q = (1/9, 0, 0), ×6, 44 cm⁻¹, 4.7 km/s, 4.4 ps, 6.6%; branch 2 at q = (1/9, 0, 0), ×6, 28 cm⁻¹, 3.0 km/s, 8.6 ps, 5.1%; branch 2 at q = (1/9, 0, 1/3), ×6, 31 cm⁻¹, 2.9 km/s, 8.6 ps, 4.0%; branch 3 at q = (0, 1/9, 1/3), ×6, 47 cm⁻¹, 4.5 km/s, 3.4 ps, 3.8%; branch 3 at q = (1/9, 0, 1/3), ×6, 49 cm⁻¹, 4.6 km/s, 2.7 ps, 3.1%; branch 1 at q = (1/9, 0, 0), ×6, 25 cm⁻¹, 2.8 km/s, 5.3 ps, 2.9%; branch 2 at q = (0, 1/9, 1/3), ×6, 32 cm⁻¹, 3.0 km/s, 4.1 ps, 2.0%; branch 1 at q = (1/9, 0, 1/3), ×6, 25 cm⁻¹, 2.5 km/s, 4.8 ps, 1.7%. The modes nearest Γ also stand for the longer waves that the mesh misses, so their shares, and those of the lowest frequencies, depend on the mesh. The four-phonon rates are sampled at random, so the lifetime and share of a mode that is scattered mostly that way can be far off.", "It would be 66% higher without four-phonon scattering, the same with one isotope of each element, and the same by relaxation times, which treat every collision as resisting the flow. Tunnelling between modes gives 38% of it, or 0.46 W/(m K), which is left out of the shares of the heat above. Our own correction for the longest sound waves, which phono3py's mesh samples poorly, gives 9% of the conductivity. In grains of 100 nm, whose walls scatter every phonon, it is 1.16 W/(m K), or 94% as much. That includes 0.46 W/(m K) of tunnelling, which was calculated again with the walls' scattering added to the modes' widths. Of the heat in those grains, tunnelling aside, half is carried below 59 cm⁻¹ and nine tenths below 275, and the lowest three branches carry 78%. Tunnelling isn't calculated again for the mean values without four-phonon scattering and with one isotope of each element, but is held at 0.46 W/(m K).", "By the fitted force constants, the lowest optical mode at Γ is 106 cm⁻¹, with 92% of its kinetic energy on O (58% on O2 and 35% on O1); and the lowest mode of the waves that double the cell, at q = (0, 0, 3/2), is 43 cm⁻¹, moving the atoms mostly perpendicular to c, with 51% of its kinetic energy on O (49% on O2), 25% on Ni and 24% on Cl. A mode can be low because its atoms are heavy, so these shares needn't show which atom is held most loosely.", "At 600 K its phonons are strongly damped. Heat then also shifts their frequencies, which is left out, and can change the value by a third or more. The widths and the four-phonon share may be too high, and the conductivity too low, since the crystal has stiff bonds, with phonons up to 1305 cm⁻¹, and where such bonds swing, as in a molecular ion, this method can overstate four-phonon scattering.", "A separate calculation of its harmonic spectrum, by frozen waves, found no imaginary mode at its own wavevectors.", "The remaining notes are on the crystal's structure and ground state.", "The magnetic order is undecided, since the lowest states are too close to rank with confidence."]}, "run_times": {"this_property": ["Drawing of randomly displaced supercells: 1 s on 4 vCPUs (AMD EPYC).", "r²SCAN+rVV10 single point, 124 runs (spin-polarised): from 7 s (55 atoms, 4 k-points) to 17 s (55 atoms, 2×2×2 k-mesh) on 16 vCPUs, summing to 23 min.", "r²SCAN+rVV10 single point, 8 runs (33 atoms, 6 k-points, spin-polarised): 16 to 18 s each on 4 vCPUs (AMD EPYC), summing to 2.3 min.", "PBEsol+U single point (11 atoms, 81 k-points, spin-polarised): 6 s on 4 vCPUs (AMD EPYC).", "PBEsol+U relaxation, 2 runs (11 atoms, spin-polarised): 8 s (64 k-points, 2 steps) and 23 s (81 k-points, 13 steps) on 4 vCPUs (AMD EPYC).", "PBEsol+U relaxation (11 atoms, 256 k-points, spin-polarised, 2 steps): 7 s on 16 vCPUs (AMD EPYC).", "PBEsol+U single point with band energies, 2 runs (11 atoms, 256 k-points, spin-polarised): 10 s (bands at 70 k-points) and 11 s (bands at 60 k-points) on 16 vCPUs (AMD EPYC).", "PBEsol+U DFPT permittivity and Born charges with their ground state (11 atoms, 64 k-points, further k-points of its own for the field's response, spin-polarised): 16 s on 16 vCPUs (AMD EPYC).", "phono3py and FourPhonon, phonon Boltzmann transport with three-phonon scattering and randomly sampled four-phonon processes, after a fit of force constants to given forces (11 atoms, 729 three-phonon q-points): 4.0 min on 16 vCPUs (AMD EPYC).", "Together these used 7.7 vCPU-hours."]}}